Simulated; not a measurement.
{"material": "amorphous Si₃₈Ca₃₅B₂₇ oxynitride with 19% N", "nominal_atomic_percent": {"B": 11.33, "Ca": 14.68, "N": 11.03, "O": 47.02, "Si": 15.94}, "how_its_cells_were_made": "The learned potential PET-MAD-S 1.6 cooled 6 melts of about 100 atoms (starting temperature 3800 to 4300 K) at 100 to 120 K/ps, with its pressure corrected to DFT's, to 45% of their starting temperature, and then to 300 K in a few ps. VASP, in r²SCAN+rVV10 without spin, then relaxed each glass's atoms and volume at 0 K. Springs kept the hot anions from pairing. So fast a quench leaves more disorder than a real glass has, and the composition may really crystallise or unmix.", "caution": "Some of these results are doubtful; see the notes after them.", "cell": "Number 5 of 6. One cell's values scatter about the glass's.", "atoms_in_the_cell": {"B": 13, "Ca": 14, "N": 11, "O": 47, "Si": 15}, "structure": {"method": "A learned potential's quench, last relaxed in r²SCAN+rVV10 by our DFT code.", "cubic_cell_side_angstrom": 10.789, "positions_angstrom": {"B": [[7.56, 1.38, 4.01], [8.24, 6.93, 3.54], [1.06, 6.79, 9.09], [9.44, 0.42, 2.74], [6.21, 9.59, 0.36], [5.42, 4.58, 8.47], [2.11, 10.45, 5.56], [2.92, 5.05, 9.44], [1.22, 3.56, 0.06], [8.87, 5.9, 1.57], [8.12, 6.7, 10.21], [2.84, 0.75, 9.81], [7.34, 4.9, 3.02]], "Ca": [[4.58, 10.05, 7.13], [1.57, 0.31, 2.23], [4.82, 2.87, 3.45], [5.54, 7.36, 2.57], [10.1, 8.45, 0.75], [0.31, 6.52, 4.03], [6.48, 1.6, 9.45], [9.37, 3.69, 4.86], [3.51, 5.37, 6.6], [6.78, 7.16, 6.05], [6.11, 4.45, 0.48], [1.15, 8.17, 7.03], [4.86, 7.19, 9.77], [9.31, 2.73, 1.29]], "N": [[9.2, 3.93, 8.02], [4.27, 4.63, 9.17], [6.46, 1.4, 4.75], [9.19, 6.97, 2.48], [2.28, 6.09, 8.75], [8.1, 4.72, 1.82], [3.48, 8.13, 3.22], [10.38, 1.32, 8.2], [2.3, 4.45, 10.72], [8.67, 1.55, 3.3], [0.99, 8.11, 9.64]], "O": [[7.84, 1.22, 7.3], [2.07, 10.57, 10.43], [2.36, 1.45, 8.74], [1.09, 10.4, 4.53], [6.96, 6.12, 9.99], [5.8, 2.3, 0.95], [1.62, 2.28, 3.85], [5.6, 10.5, 1.18], [9.19, 6.21, 0.2], [8.43, 7.98, 9.74], [3.51, 9.04, 8.82], [3.22, 8.36, 0.5], [3.55, 3.42, 5.3], [10.41, 8.33, 5.37], [6.01, 4.7, 3.08], [5.87, 5.29, 7.34], [6.15, 8.29, 0.59], [1.37, 2.41, 6.51], [0.12, 4.33, 3.29], [8.59, 2.23, 10.05], [7.98, 5.55, 4.15], [3.65, 1.26, 2.15], [2.89, 9.23, 5.72], [1.44, 10.57, 6.93], [4.66, 7.35, 5.58], [1.12, 8.92, 1.98], [10.54, 5.25, 5.95], [2.83, 4.25, 2.59], [4.11, 1.04, 10.26], [6.44, 8.63, 7.88], [0.99, 2.89, 1.32], [4.38, 5.88, 1.05], [7.22, 3.43, 6.26], [3.05, 0.76, 5.4], [7.35, 7.83, 3.97], [1.86, 6.46, 1.77], [8.28, 5.91, 7.17], [9.65, 0.07, 5.86], [6.57, 3.79, 8.83], [10.11, 0.56, 1.6], [5.4, 1.43, 7.32], [8.85, 9.82, 8.16], [2.16, 6.8, 5.35], [10.67, 6.4, 8.37], [9.53, 10.01, 3.43], [0.27, 3.28, 9.91], [6.9, 10.12, 10.01]], "Si": [[4.74, 1.09, 1.02], [2.92, 5.29, 1.3], [9.76, 2.7, 9.06], [6.61, 1.87, 6.38], [3.31, 7.85, 4.84], [2.44, 8.02, 1.93], [7.52, 4.44, 7.57], [1.38, 3.51, 2.81], [9.22, 0.38, 7.37], [7.6, 9.08, 8.89], [2.46, 2.27, 5.3], [2.39, 8.97, 9.99], [9.88, 5.39, 7.39], [10.35, 9.82, 4.81], [1.18, 1.23, 7.64]]}}, "density": {"method": "The volume that VASP's r²SCAN+rVV10 gave after the learned potential's quench.", "known_error": "It was 4% from the measured density (root mean square) in 45 oxide glasses and dense films.", "g_per_cm3": 2.68}, "thermal_conductivity": {"method": "Calculated by the harmonic theory of Allen and Feldman, in r²SCAN+rVV10 without spin, by our plane-wave PAW DFT code. That relaxed the cell's atoms again at its volume, to 0.003 eV/Å, and found its force constants by perturbation theory, at 500 eV and Γ. They were interpolated to 4×4×4 wavevectors, with the long-ranged forces of the Born charges. A mode's diffusivity sums its couplings to the others by the heat flux, and we gave that sum's delta function a Gaussian's standard deviation of 1.4 meV, which is four spacings of the lower half of the modes. The modes have Bose–Einstein statistics, and the structure is frozen at every temperature. Anharmonicity, the long free paths of sound waves, any electrons' heat and a film's interfaces are left out.", "known_error": "It usually reads low, and it failed its check on films. For about 55 bulk oxide glasses at room temperature, it gave a median 0.8 of the measured value, and 0.65 to 1.1 for eight in ten. About a quarter of those were measured as diffusivities, which we multiplied by our own heat capacities. For 19 oxide and nitride films the median was 0.8 too, but that range was 0.5 to 1.6, and it predicted the changes between one laboratory's films no better than assuming none. In–Zn and In–Ga–Zn oxides read 0.45 to 0.75, and no oxide of Hf or Zr could be checked. Other temperatures are nearly unchecked, and the cold values can be much lower still, as Si₃N₄'s was at 100 K.", "at_300_k_w_per_m_k": 0.788, "along_x_y_and_z_at_300_k_w_per_m_k": [0.8, 0.766, 0.8], "by_temperature_w_per_m_k": {"100 K": 0.431, "150 K": 0.577, "200 K": 0.672, "250 K": 0.739, "300 K": 0.788, "400 K": 0.856, "500 K": 0.898, "600 K": 0.926}}, "dielectric_response": {"method": "Perturbation theory in r²SCAN+rVV10 by our DFT code, on a shifted 2×2×2 mesh, with the ions' part from the harmonic modes at Γ. One soft mode can dominate that part in a cell.", "known_error": "These weren't themselves checked against measurements. In 356 oxide cells both constants were a median 2% above those of a method in VASP, whose static constant erred by about 25% against measured oxides. That one was 1.6 to 1.8 times too high for five of nine films with much La or Zr, and only 0.4 to 0.6 of the four highest measured constants, those of Nb₂O₅, SrTa₂O₆, LaLuO₃ and a bismuth borate.", "electronic_dielectric_constant": 2.83, "static_dielectric_constant": 8.45, "mean_born_charges_e": {"B": 2.01, "Ca": 2.37, "N": -2.05, "O": -1.79, "Si": 3.15}}, "notes_on_the_results": {"caution": ["In this cell, as last relaxed in r²SCAN+rVV10 by our DFT code, boron has only two neighbours within 2 Å at 1 of 13 sites. The learned potential's fast quench often leaves such atoms, which a real glass needn't have. In r²SCAN+rVV10, cells with them typically have a harmonic mode at 1,800 to 2,100 cm⁻¹, which cells without them lack."]}, "run_times": ["r²SCAN+rVV10 relaxation, perturbation theory with a field and Allen–Feldman sums in our DFT code (100 atoms): 375 s on 16 vCPUs (AMD EPYC)."]}